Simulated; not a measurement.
{"material": "amorphous SiO₂/largely crystalline HfO₂ with an oxide layer of 50% Ga and 50% Sc", "family": "dipole layers between amorphous silica and largely crystalline hafnia", "design": {"dopant": "Ga", "codopant": "Sc", "share": 50}, "added_cations_1e14_per_cm2": {"Ga": 3.63, "Sc": 3.63}, "method": "Learned potentials made this structure. NEP89 quenched the two films, and PET-MAD relaxed them, and then, with every mass set to 25 u, melted the middle of the stack at 5000 K, held it at 3200 K for 4.5 ps, cooled it to 1400 K in 9 ps and then to 100 K, and relaxed it. r²SCAN at 500 eV (PAW, Γ point, dipole correction) then relaxed it for up to 12 steps, towards 0.12 eV/Å. Atoms tagged 0 stayed where the potentials put them, and those tagged 2 moved as one body. The undoped stacks' and crystalline oxides' values were calculated beforehand in the DFT code, with the same PAW files. A threshold shift is the vacuum step of a blank, which is the same stack with a layer of HfO₂, less this stack's.", "check_against_measurements": "This method missed its check: for six elements, differences between mean shifts were 0.32 V off, where 0.25 was allowed and predicting no change gives 0.44. That supports a large change's direction, and not its size. The other quantities are unchecked. No measured shift was compared for Ga. Measured with Sc alone, in other stacks: −0.05 V for a whole film of its oxide, with fixed charge taken out (Adachi et al., ECS Transactions 11(4), 157, 2007).", "limits": "There is no silicon channel, gate metal or fixed charge, and the layer was put at the interface by hand. The potentials have no explicit long-range electrostatics. PET-MAD's energies favour large dipoles more than r²SCAN's do, so it probably exaggerates differences between layers. The slab's free faces can set its gap. The melt's height is fixed by an assumed volume for each oxide, which the added thickness mostly repeats.", "note": "This is one small glass. Its step scatters from glass to glass by 0.6 to 1.2 V, depending on the layer, so only the mean of many is a prediction. A state's shares are as the DFT code divides it among the atoms, and another division would give other shares.", "zero_of_the_shifts": "The blank only adds HfO₂ to HfO₂, which should shift nothing, yet its vacuum step lies 0.26 ± 0.05 V from that of the stack with no layer, for an unknown cause. So the zero of these shifts is unsure by about that much, and those from the blank were mostly more negative than the measured ones. This layer's mean shift is negative from the blank and positive from the stack with no layer, so the calculation doesn't show which way it moves a threshold.", "threshold_shift_of_all_cells_V": {"mean": -0.052, "standard_error": 0.061, "cells": 126, "mean_from_the_stack_with_no_layer": 0.207}, "r2SCAN": {"vacuum_step_hafnia_less_silica_eV": -2.013, "slab_gap_eV": 4.138, "highest_filled_state_shares": {"O": 0.93, "Si": 0.01, "Hf": 0.01, "Sc": 0.03, "Ga": 0.02}, "lowest_empty_state_shares": {"O": 0.39, "Si": 0.0, "Hf": 0.6, "Sc": 0.01, "Ga": 0.0}, "threshold_shift_V": 0.674, "largest_force_left_eV_per_angstrom": 0.096, "dopants": {"Ga": {"effective_coordination_number": 3.88, "oxygen_bond_angstrom": 1.841, "share_of_its_oxygens_on_Si": 0.75, "share_of_its_oxygens_on_Hf": 0.31}, "Sc": {"effective_coordination_number": 5.14, "oxygen_bond_angstrom": 2.106, "share_of_its_oxygens_on_Si": 0.35, "share_of_its_oxygens_on_Hf": 0.65}}, "Si_O_Si_bridges": 40, "oxygens_on_one_Si": 16, "O_O_bonds": 0}, "structure_from_the_learned_potentials": {"cell_angstrom": [10.5, 10.5, 29.0], "elements": "O Si O O O O Si O O O Si O O O Si O O Si O Si O Si O O O Si O Si Si O Si Si O O O O Si O O O O O Si O O O O O Si Si Si Si O O O O O O O O Si O O Si Si Si O O Si O Si O Hf O O O Hf Hf Hf O O O Hf Hf O O O Hf Hf O O Hf O O O O Hf O O Hf Hf Hf O O O O O O Hf O Hf O O O O O Hf O Hf Hf O Hf O Hf O O O O O O Hf O Hf O O O O O Hf Hf O O O O Sc O O O O Ga Ga O O O O Sc Ga O Ga Sc O Sc O O", "tags": "10101111011001011011101010001011110111000010000100101010010000010110110022222221112212211212111112211222112221112121212121212121221122121211121111111111111111111111", "positions_angstrom": [[9.487, 4.937, 12.894], [9.276, 6.598, 9.023], [1.225, 9.994, 10.263], [2.996, 5.014, 5.306], [7.631, 1.487, 11.698], [0.164, 6.258, 15.505], [9.177, 0.743, 16.056], [10.411, 10.269, 12.621], [1.563, 6.036, 7.037], [8.849, 6.315, 10.558], [3.674, 0.312, 12.82], [9.256, 2.443, 7.59], [2.486, 1.594, 9.03], [6.391, 9.977, 10.586], [8.118, 1.306, 7.479], [9.051, 10.287, 10.313], [1.336, 6.11, 13.09], [5.619, 5.34, 8.577], [3.112, 0.87, 11.422], [2.624, 0.283, 9.978], [2.178, 1.833, 16.241], [3.418, 9.474, 7.56], [0.828, 3.819, 14.281], [8.483, 7.932, 8.504], [4.706, 1.364, 13.534], [4.455, 5.193, 6.008], [5.246, 6.572, 5.646], [1.819, 4.564, 6.373], [5.932, 9.135, 11.885], [4.248, 5.209, 7.666], [5.237, 2.523, 14.627], [0.168, 3.26, 10.417], [6.625, 0.717, 18.03], [9.117, 3.769, 10.61], [0.328, 7.123, 8.969], [6.165, 7.571, 11.608], [10.451, 0.148, 11.055], [1.083, 4.063, 11.494], [0.644, 3.569, 8.877], [4.739, 2.2, 7.723], [10.146, 8.079, 6.595], [4.772, 8.794, 6.984], [1.48, 6.693, 14.607], [6.522, 4.073, 8.057], [7.016, 1.912, 6.445], [3.622, 9.763, 9.162], [6.17, 6.789, 8.104], [2.779, 5.922, 15.256], [5.922, 2.996, 6.966], [5.887, 7.631, 6.731], [7.601, 0.558, 10.361], [8.675, 8.676, 7.079], [2.585, 0.103, 14.025], [8.685, 10.321, 7.127], [0.202, 1.732, 10.846], [0.257, 4.085, 6.27], [2.465, 3.141, 6.894], [1.584, 8.256, 14.51], [2.119, 8.528, 7.413], [7.323, 1.287, 8.894], [10.026, 3.853, 7.723], [3.101, 0.407, 6.827], [5.366, 3.873, 5.706], [5.755, 5.989, 11.614], [0.922, 7.451, 7.476], [8.594, 5.018, 11.513], [7.069, 5.095, 12.004], [9.201, 5.213, 8.124], [0.632, 4.674, 12.918], [5.328, 5.43, 10.145], [3.167, 1.871, 7.575], [7.318, 8.254, 6.241], [9.738, 2.375, 22.165], [8.383, 9.379, 23.625], [3.132, 5.875, 23.635], [8.383, 5.874, 23.627], [9.751, 5.874, 22.158], [7.081, 4.122, 23.264], [9.751, 9.376, 22.156], [9.533, 5.983, 20.05], [7.22, 8.101, 17.414], [7.034, 9.313, 19.713], [1.836, 7.624, 23.265], [7.088, 7.625, 23.256], [0.725, 4.16, 16.927], [8.324, 0.639, 21.675], [5.933, 2.377, 23.693], [0.025, 2.518, 18.154], [8.363, 7.771, 19.467], [3.075, 4.117, 21.684], [4.994, 1.866, 16.097], [1.828, 0.627, 23.272], [2.045, 6.134, 18.865], [4.079, 0.536, 18.07], [9.922, 7.677, 17.885], [9.26, 0.455, 17.736], [5.623, 9.395, 18.146], [0.68, 2.375, 23.694], [5.604, 4.122, 21.88], [5.331, 2.381, 18.154], [3.005, 4.267, 19.506], [4.498, 5.875, 22.162], [0.355, 4.122, 21.882], [5.943, 5.88, 23.685], [1.841, 9.056, 19.535], [9.431, 2.187, 19.927], [3.087, 7.627, 21.681], [5.602, 0.629, 21.88], [4.486, 2.376, 22.172], [2.141, 9.47, 16.975], [2.885, 0.393, 19.655], [4.248, 5.792, 20.123], [5.944, 9.373, 23.686], [6.767, 2.674, 14.177], [5.613, 7.626, 21.868], [1.177, 0.924, 18.768], [7.081, 0.628, 23.264], [6.802, 2.446, 19.754], [4.498, 9.377, 22.164], [0.496, 9.554, 18.077], [3.124, 2.378, 23.653], [3.32, 7.52, 19.522], [8.325, 4.116, 21.676], [7.771, 4.23, 19.573], [0.691, 5.878, 23.689], [4.342, 9.383, 19.992], [3.132, 9.378, 23.636], [1.12, 3.724, 19.36], [0.354, 0.629, 21.881], [3.073, 0.639, 21.686], [6.342, 6.167, 17.268], [8.583, 8.284, 14.887], [1.83, 4.122, 23.271], [8.375, 2.377, 23.644], [3.665, 3.761, 17.709], [0.365, 7.626, 21.872], [9.142, 4.074, 18.207], [8.338, 7.627, 21.671], [8.019, 0.672, 19.546], [3.347, 0.245, 16.09], [9.589, 9.462, 19.92], [0.69, 9.372, 23.688], [8.2, 5.688, 16.373], [7.094, 6.158, 19.273], [6.773, 8.807, 15.105], [4.398, 9.419, 12.387], [4.008, 2.363, 19.927], [4.566, 5.804, 12.649], [7.886, 0.399, 15.161], [0.807, 9.81, 14.105], [9.188, 7.244, 16.15], [10.461, 10.31, 15.694], [5.701, 6.676, 15.394], [5.143, 9.584, 16.132], [4.739, 7.482, 18.103], [0.209, 5.537, 18.482], [4.453, 5.738, 14.43], [4.305, 3.857, 14.683], [7.299, 1.049, 13.431], [9.7, 4.31, 15.592], [6.313, 4.176, 17.902], [2.465, 3.71, 15.921], [6.754, 9.695, 13.201], [9.513, 2.331, 16.136]]}, "structure_after_r2SCAN": {"cell_angstrom": [10.5, 10.5, 29.0], "elements": "O Si O O O O Si O O O Si O O O Si O O Si O Si O Si O O O Si O Si Si O Si Si O O O O Si O O O O O Si O O O O O Si Si Si Si O O O O O O O O Si O O Si Si Si O O Si O Si O Hf O O O Hf Hf Hf O O O Hf Hf O O O Hf Hf O O Hf O O O O Hf O O Hf Hf Hf O O O O O O Hf O Hf O O O O O Hf O Hf Hf O Hf O Hf O O O O O O Hf O Hf O O O O O Hf Hf O O O O Sc O O O O Ga Ga O O O O Sc Ga O Ga Sc O Sc O O", "tags": "10101111011001011011101010001011110111000010000100101010010000010110110022222221112212211212111112211222112221112121212121212121221122121211121111111111111111111111", "positions_angstrom": [[9.625, 4.926, 12.875], [9.276, 6.598, 9.023], [1.253, 9.961, 10.244], [2.996, 5.014, 5.306], [7.74, 1.417, 11.632], [0.401, 6.179, 15.426], [9.434, 0.636, 15.89], [10.439, 10.231, 12.577], [1.563, 6.036, 7.037], [8.884, 6.305, 10.565], [3.768, 0.281, 12.713], [9.256, 2.443, 7.59], [2.486, 1.594, 9.03], [6.432, 9.939, 10.49], [8.118, 1.306, 7.479], [9.089, 10.214, 10.232], [1.506, 6.048, 12.981], [5.619, 5.34, 8.577], [3.158, 0.878, 11.366], [2.628, 0.278, 9.954], [2.364, 1.749, 16.184], [3.418, 9.474, 7.56], [1.03, 3.748, 14.151], [8.483, 7.932, 8.504], [4.796, 1.324, 13.421], [4.455, 5.193, 6.008], [5.246, 6.572, 5.646], [1.819, 4.564, 6.373], [6.007, 9.094, 11.788], [4.248, 5.209, 7.666], [5.451, 2.456, 14.448], [0.178, 3.221, 10.395], [6.899, 0.662, 17.779], [9.145, 3.75, 10.634], [0.328, 7.123, 8.969], [6.27, 7.538, 11.524], [10.464, 0.103, 11.003], [1.166, 3.997, 11.412], [0.644, 3.569, 8.877], [4.739, 2.2, 7.723], [10.146, 8.079, 6.595], [4.772, 8.794, 6.984], [1.694, 6.613, 14.493], [6.522, 4.073, 8.057], [7.016, 1.912, 6.445], [3.622, 9.763, 9.162], [6.17, 6.789, 8.104], [2.984, 5.855, 15.156], [5.922, 2.996, 6.966], [5.887, 7.631, 6.731], [7.651, 0.507, 10.303], [8.675, 8.676, 7.079], [2.681, 0.052, 13.907], [8.685, 10.321, 7.127], [0.19, 1.689, 10.803], [0.257, 4.085, 6.27], [2.465, 3.141, 6.894], [1.796, 8.176, 14.375], [2.119, 8.528, 7.413], [7.323, 1.287, 8.894], [10.026, 3.853, 7.723], [3.101, 0.407, 6.827], [5.366, 3.873, 5.706], [5.839, 5.972, 11.576], [0.922, 7.451, 7.476], [8.665, 5.014, 11.533], [7.14, 5.092, 12.04], [9.201, 5.213, 8.124], [0.772, 4.632, 12.829], [5.392, 5.376, 10.144], [3.167, 1.871, 7.575], [7.318, 8.254, 6.241], [10.044, 2.297, 21.882], [8.689, 9.3, 23.343], [3.438, 5.796, 23.353], [8.688, 5.796, 23.344], [10.056, 5.795, 21.876], [7.387, 4.044, 22.982], [10.056, 9.298, 21.874], [9.83, 5.86, 19.754], [7.485, 8.037, 17.129], [7.338, 9.248, 19.437], [2.142, 7.546, 22.983], [7.394, 7.547, 22.974], [1.038, 4.075, 16.699], [8.63, 0.56, 21.392], [6.239, 2.299, 23.411], [0.389, 2.437, 17.889], [8.646, 7.696, 19.21], [3.38, 4.039, 21.402], [5.189, 1.812, 15.912], [2.134, 0.548, 22.99], [2.337, 6.064, 18.588], [4.368, 0.471, 17.844], [10.162, 7.622, 17.64], [9.515, 0.392, 17.557], [5.906, 9.345, 17.887], [0.986, 2.297, 23.412], [5.909, 4.044, 21.598], [5.606, 2.321, 17.936], [3.287, 4.21, 19.245], [4.804, 5.797, 21.88], [0.66, 4.044, 21.599], [6.248, 5.802, 23.402], [2.124, 8.962, 19.32], [9.699, 2.19, 19.649], [3.393, 7.549, 21.398], [5.908, 0.551, 21.598], [4.792, 2.298, 21.889], [2.45, 9.389, 16.823], [3.158, 0.289, 19.395], [4.547, 5.727, 19.842], [6.25, 9.295, 23.404], [6.986, 2.55, 14.043], [5.919, 7.548, 21.586], [1.419, 0.819, 18.605], [7.387, 0.55, 22.981], [7.098, 2.38, 19.517], [4.804, 9.298, 21.882], [0.749, 9.473, 17.872], [3.43, 2.3, 23.371], [3.604, 7.448, 19.243], [8.631, 4.038, 21.394], [8.137, 4.128, 19.272], [0.997, 5.8, 23.406], [4.643, 9.298, 19.72], [3.438, 9.3, 23.354], [1.41, 3.664, 19.102], [0.66, 0.551, 21.599], [3.379, 0.56, 21.403], [6.589, 6.073, 17.073], [8.807, 8.158, 14.571], [2.136, 4.044, 22.989], [8.681, 2.299, 23.362], [3.97, 3.728, 17.462], [0.671, 7.547, 21.589], [9.446, 3.988, 17.823], [8.644, 7.549, 21.389], [8.288, 0.631, 19.294], [3.583, 0.175, 15.89], [9.896, 9.361, 19.68], [0.996, 9.294, 23.405], [8.412, 5.645, 16.152], [7.405, 6.072, 19.021], [6.968, 8.6, 14.9], [4.479, 9.386, 12.283], [4.298, 2.301, 19.667], [4.606, 5.85, 12.561], [8.147, 0.268, 15.018], [0.947, 9.682, 13.958], [9.396, 7.2, 15.906], [10.691, 10.133, 15.602], [5.945, 6.625, 15.19], [5.371, 9.52, 15.89], [5.037, 7.416, 17.842], [0.512, 5.497, 18.151], [4.633, 5.697, 14.322], [4.561, 3.815, 14.496], [7.541, 0.915, 13.351], [9.888, 4.218, 15.48], [6.633, 4.084, 17.657], [2.716, 3.599, 15.7], [6.86, 9.627, 13.087], [9.826, 2.201, 15.882]]}, "run_times": ["melt and quench of 2 cells with the learned potential PET-MAD, 64 runs (164 atoms): 2,582 to 6,351 s each on 4 vCPUs (AMD EPYC, Intel Xeon).", "r²SCAN relaxation, 127 runs (164 atoms): 113 to 1,102 s each on 16 vCPUs (AMD EPYC, Intel Xeon).", "HSE06 single point, 4 runs (164 atoms): 692 to 893 s each on 16 vCPUs (AMD EPYC, Intel Xeon)."]}